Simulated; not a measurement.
{"material": "anatase TiO₂ with 2 La for Ti and 1 Mo for Ti in 8 formula units, in the lowest arrangement found, stress-free", "wanted": "its permittivity, soft modes and gap, as a capacitor's dielectric", "series": ["anatase TiO₂ with 2 La for Ti in 8 formula units, made neutral, in the lowest arrangement found, stress-free: what makes it neutral changes", "anatase TiO₂ with 2 M for Ti and 1 Mo for Ti in 8 formula units, in the lowest arrangement found, stress-free: M changes", "anatase TiO₂ with n times 2 La for Ti and 1 Mo for Ti, in the lowest arrangement found, stress-free: the share changes", "anatase TiO₂ with 2 La for Ti and 1 M for Ti in 8 formula units, in the lowest arrangement found, stress-free: M changes"], "method": "Plane-wave PAW DFT in VASP 6.6.1 (a patched build, r10), at 0 K and without spin, in a neutral periodic cell, Ti₅La₂MoO₁₆. It has a cutoff of 600 eV, mostly the GW potentials, a correction for Pulay stress, and 8 k-points, moved a quarter of a step off Γ. The learned potential PET-MAD relaxed all 6 distinct arrangements of the added and missing atoms. It then searched for distortions from 190 shaken starts, and PBEsol relaxed its lowest 3 minima and went on from the lowest. The arrangements had two searches, of which the second and longer favoured symmetric ones, and replaced the first only if PBEsol put it 3 meV per formula unit lower. As the cell repeats, its added La and Mo atoms form endless sheets of sites under 4 Å apart. Each functional relaxed the atoms and the lattice itself, and went on downhill wherever a vibration at Γ was unstable, alone or with a strain, whose stiffness was taken from the learned potential. So only distortions with this cell's period were tried. Force constants are by central differences: along all 69 directions in PBEsol, and along the soft and polar ones (19 in r²SCAN+rVV10 and 20 in the LDA) in the others, with PBEsol's between the rest. Optical permittivities and Born charges are by perturbation theory, which VASP doesn't have for meta-GGAs. So each permittivity that is labelled r²SCAN+rVV10 has that functional's structure and forces, but PBEsol's optical part and Born charges on that structure. For fields of 1 MV/cm, the atoms are relaxed at fixed strain under the field's forces on their zero-field Born charges, with the symmetry that the field leaves. Gaps are on a finer mesh through Γ. A hybrid's is for the r²SCAN+rVV10 structure, as PBEsol's gap there plus the hybrid's change from it on a coarse mesh. The dielectric-dependent hybrid is PBE0 with its share of exact exchange set to 1 over PBEsol's mean optical permittivity there.", "definitions": "Permittivities are relative and at fixed strain, for one domain with classical ions at 0 K, and have no part from moving walls, hopping defects or carriers. a, b and c are the conventional axes of the ideal anatase structure, as this cell deforms them. Where it shears them, values along a, b and c are along the three perpendicular directions that lie nearest to them. A mean is a third of the trace. A numerical range is for every force constant being 0.1 eV/Å² stiffer or softer, and a permittivity is given as over a value where a direction that carries a dipole is too flat to resolve. The permittivity between two fields is the change in electric displacement over the change in field, each applied to the relaxed cell. An axis's soft mode is the lowest transverse vibration that gives at least a tenth of the ions' permittivity along it, or else the one that gives most. Where several give about a tenth, a slight change in the forces can change which that is. A negative frequency is an imaginary one. A polar distortion is one that allows a polarisation which the ions on their ideal sites wouldn't, and may be only a dopant's off-centring. Shifts are from the nearest ideal sites, less the anions' mean shift. Their polarisation has no part from the electrons, and includes that of the atoms that move around a dopant or vacancy, which isn't ferroelectricity. Space groups hold within 0.012 Å, and coordinations are Hoppe's effective ones. A cell's framework is the bonds of the cations on Ti's sites, up to 1.3 times each one's mean length. The cell counts as its phase while it keeps most of the ideal framework's bonds, gains few others, and keeps roughly its shape, so it may be tilted, distorted, or rebuilt around a dopant.", "known_errors": ["Against measurements, where the first method is judged by marks that were set beforehand. In these checks alone, a cell with any polar distortion counts as having a 1/ε of 0, since none of the measured crystals is ferroelectric.", "1/ε of rutile, anatase, SnO₂ and GeO₂ at room temperature, in r²SCAN+rVV10, PBEsol and the LDA: 7 values are off by a mean 27%, 31% and 21%, or with signs −23%, −31% and −19% (mark 20%). That misses.", "1/ε of rutile, titanates and BaZrO₃ under 50 K, in r²SCAN+rVV10, PBEsol and the LDA: 6 values are off by a mean 32%, 49% and 31%, or with signs −27%, −49% and −2.7% (mark 20%). That misses.", "1/ε between undoped oxides or their axes, in r²SCAN+rVV10, PBEsol and the LDA: 20 changes are off by 23%, 24% and 26% of their mean size (mark 50%); the sign is right in 20, 20 and 20 of 20 (mark 80%). That passes. Scored again afterwards, with each polar cell's own permittivity: 20 changes are off by 24%, 26% and 26% of their mean size; the sign is right in 20, 19 and 20 of 20.", "1/ε with doping or alloying, in rutile, perovskites and MgO, where Al in rutile has only a sign, in r²SCAN+rVV10, PBEsol and the LDA: 7 changes are off by 132%, 122% and 136% of their mean size (mark 50%); the sign is right in 8, 5 and 7 of 10 (mark 80%). That misses. Scored again afterwards, with each polar cell's own permittivity: 7 changes are off by 62%, 72% and 63% of their mean size; the sign is right in 8, 6 and 7 of 10.", "SrTiO₃'s permittivity between ±1 MV/cm at room temperature, from a fit that is probably extrapolated, and which of two directions in rutile a field lowers more, in r²SCAN+rVV10, PBEsol and the LDA: 1 value is off by 39%, 54% and 17%, or with signs 39%, 54% and 17% (mark 30%); the sign is right in 1, 1 and 1 of 1 (mark 100%). That misses.", "Undoped oxides' soft modes at room temperature, in r²SCAN+rVV10, PBEsol and the LDA: 11 values are off by a mean 17%, 27% and 15%, or with signs −14%, −27% and −9% (mark 15%). That misses.", "Undoped oxides' lattice constants at room temperature, in r²SCAN+rVV10, PBEsol and the LDA: 12 values are off by a mean 0.2%, 0.3% and 1.2%, or with signs −0.2%, −0.3% and −1.2% (mark 0.5%). That passes.", "Undoped oxides' optical permittivity, which for the first method is PBEsol's on its structure, in r²SCAN+rVV10, PBEsol and the LDA: 7 values are off by a mean 15%, 16% and 15%, or with signs 15%, 16% and 15% (mark 10%). That misses.", "Undoped oxides' gaps, mostly optical ones, in HSE06, the dielectric-dependent hybrid, r²SCAN+rVV10, PBEsol and the LDA: 18 values are off by a mean 8%, 6%, 29%, 42% and 40%, or with signs −2.6%, 3.0%, −29%, −42% and −40% (mark 10%); 11 changes are off by 38%, 20%, 38%, 48% and 43% of their mean size (mark 50%); the sign is right in 10, 11, 10, 9 and 10 of 11 (mark 80%). That passes.", "A ferroelectric cell's permittivity is that of one frozen domain. So a dopant or strain that makes it more polar can lower it here, and yet raise it at room temperature, by bringing the Curie point nearer. No such permittivity has a check against measurements.", "A finer k-mesh moved a soft mode's force constant by up to 0.1 eV/Å² in rutile, anatase and SrTiO₃, which is about 3% of a permittivity of 100, and 30% of one of 1,000. Equivalent axes can differ by as much. Four cases were repeated whole on finer meshes, which moved their gaps by under 1%.", "In the first 63 repeats in Quantum ESPRESSO, with other potentials, PBEsol's 1/ε differed by a median 3%. Soft crystals differed more: KTaO₃'s permittivity was about 330 here and 2,500 there, and BaO's 109 and 75.", "A doped cell is one arrangement, and not an average over them. So the arrangement, and the cell's shape, can decide the sign of a change, and of a trend with the share.", "The learned potential slightly favours polar forms. Of the first 135 cells that were searched again from another seed, two ended lower, by 1 and 4 meV per formula unit. "], "doubts": ["Some of these results are doubtful; see the notes after them."], "static_permittivity_along_a_b_c": {"r²SCAN+rVV10": [40.8, 28.4, 16.8], "PBEsol": [45.1, 29.9, 17.7], "LDA": [38.2, 31.8, 16.7]}, "mean_static_permittivity": {"r²SCAN+rVV10": 28.7, "PBEsol": 30.9, "LDA": 28.9}, "principal_static_permittivities": {"r²SCAN+rVV10": [16.3, 28.6, 41.2], "PBEsol": [17.1, 30.1, 45.5], "LDA": [16.5, 30.0, 40.1]}, "optical_permittivity_along_a_b_c": {"PBEsol on the r²SCAN+rVV10 structure": [5.37, 5.69, 5.04], "PBEsol": [5.38, 5.7, 5.05], "LDA": [5.48, 5.89, 5.16]}, "along a (the most polarisable axis in PBEsol)": {"static_permittivity's_numerical_range": {"r²SCAN+rVV10": [39.3, 43.3], "PBEsol": [42.8, 48.8], "LDA": [36.6, 41.1]}, "permittivity_between_fields_of_±1_MV_per_cm": {"r²SCAN+rVV10": 40.8, "PBEsol": 46.1, "LDA": 37.0}, "polarisation_gained_in_each_field_uC_per_cm2": {"r²SCAN+rVV10": [3.98, 3.07], "PBEsol": [4.76, 3.22], "LDA": [3.28, 3.1]}, "energy_stored_in_each_field_J_per_cm3": {"r²SCAN+rVV10": [2.03, 1.47], "PBEsol": [2.44, 1.51], "LDA": [1.61, 1.51]}}, "soft_mode_along_a_b_c_per_cm": {"r²SCAN+rVV10": [133, 495, 128], "PBEsol": [45, 483, 126], "LDA": [214, 255, 129]}, "its_share_of_the_ions'_permittivity": {"r²SCAN+rVV10": [0.25, 0.11, 0.16], "PBEsol": [0.12, 0.11, 0.16], "LDA": [0.13, 0.16, 0.14]}, "the_cell's_lowest_and_highest_optical_vibration_per_cm": {"PBEsol": [46, 856]}, "gap_eV": {"r²SCAN+rVV10": 2.58, "PBEsol": 2.3, "LDA": 2.24, "HSE06": 3.59, "dielectric-dependent hybrid": 3.81}, "dielectric-dependent_hybrid's_share_of_exact_exchange": 0.186, "space_group": {"r²SCAN+rVV10": "P1, with a polar distortion", "PBEsol": "P1, with a polar distortion", "LDA": "P1, with a polar distortion"}, "a_b_c_A": {"r²SCAN+rVV10": [3.793, 3.911, 10.855], "PBEsol": [3.789, 3.903, 10.842], "LDA": [3.758, 3.851, 10.769]}, "angles_deg": {"r²SCAN+rVV10": [100.1, 89.1, 93.9], "PBEsol": [100.2, 89.1, 93.9], "LDA": [100.0, 89.3, 93.8]}, "volume_per_formula_unit_A3": {"r²SCAN+rVV10": 39.53, "PBEsol": 39.36, "LDA": 38.29}, "mean_polar_shift_of_Ti_along_a_b_c_A": {"r²SCAN+rVV10": [-0.011, -0.183, 0.053], "PBEsol": [-0.013, -0.182, 0.049], "LDA": [-0.001, -0.18, 0.049]}, "polarisation_of_the_ions'_shifts_by_formal_charges_uC_per_cm2": {"r²SCAN+rVV10": 9.1, "PBEsol": 9.1, "LDA": 9.1}, "what_explains_them_in_r²SCAN+rVV10": {"by_element": {"Ti": {"mean_bond_A": 1.925, "shortest_bond_A": 1.795, "coordination": 5.3, "largest_shift_A": 0.85, "mean_PBEsol_born_charge_along_a_b_c_e": [5.83, 5.66, 4.6]}, "La": {"mean_bond_A": 2.426, "shortest_bond_A": 2.282, "coordination": 6.5, "largest_shift_A": 0.76, "mean_PBEsol_born_charge_along_a_b_c_e": [4.46, 5.06, 4.89]}, "Mo": {"mean_bond_A": 1.838, "shortest_bond_A": 1.786, "coordination": 4.9, "largest_shift_A": 0.87, "mean_PBEsol_born_charge_along_a_b_c_e": [4.45, 6.99, 5.32]}, "O": {"largest_shift_A": 1.34, "mean_PBEsol_born_charge_along_a_b_c_e": [-2.66, -2.84, -2.38]}}, "framework's_bonds": {"ideal": 48, "lost": 2, "new": 2}, "valence_edge": {"over_the_mean_potential_at_the_oxygen_cores_eV": 122.38, "elements'_shares": {"O": 0.94}}, "conduction_edge": {"over_the_mean_potential_at_the_oxygen_cores_eV": 124.96, "elements'_shares": {"Mo": 0.67, "O": 0.18, "Ti": 0.08, "La": 0.07}}}, "changes": {"from": "anatase TiO₂, stress-free", "1000 over the mean static permittivity": {"r²SCAN+rVV10": 13.9, "PBEsol": 13.1, "LDA": 12.2, "methods_agree_on_the_sign": "yes"}, "the permittivity between fields of ±1 MV/cm along the most polarisable axis": {"r²SCAN+rVV10": -16.5, "PBEsol": -16.5, "LDA": -16.1, "methods_agree_on_the_sign": "yes"}, "the gap, in eV": {"r²SCAN+rVV10": 0.03, "PBEsol": 0.16, "LDA": 0.13, "HSE06": -0.1, "dielectric-dependent hybrid": 0.31, "methods_agree_on_the_sign": "no"}}, "r²SCAN+rVV10_structure": {"cell_A": [[3.659, 3.76, -0.337], [3.922, -4.024, 0.388], [-0.061, 0.902, -10.817]], "fractional_positions": {"Ti": "0.9156 0.5855 0.4614; 0.1931 0.2940 0.2389; 0.0491 0.9408 0.0176; 0.7022 0.8047 0.2397; 0.5207 0.4741 0.0228", "La": "0.4074 0.0936 0.4988; 0.3514 0.6521 0.7332", "Mo": "0.8351 0.1705 0.7957", "O": "0.9568 0.5294 0.2670; 0.1066 0.2834 0.7037; 0.0157 0.9126 0.8346; 0.4617 0.0313 0.2692; 0.2675 0.2286 0.0417; 0.1272 0.3093 0.4146; 0.6135 0.0060 0.7033; 0.9845 0.0171 0.1951; 0.1399 0.7551 0.5566; 0.2929 0.7056 0.9738; 0.6476 0.4489 0.8333; 0.6477 0.4619 0.5562; 0.7723 0.7258 0.0524; 0.7364 0.8428 0.4139; 0.7806 0.2078 0.9761; 0.4743 0.5192 0.2004"}}, "notes_on_the_results": {"doubts": ["From some starts the learned potential relaxed the anatase cell into another structure, which it put about 14 meV per formula unit lower, so that cell is probably only metastable.", "The anatase cell is partly rebuilt, since its framework has 2 bonds that the ideal phase lacks.", "In PBEsol the cell is polar, so its permittivity may be a frozen ferroelectric's, and far from that at room temperature."]}, "run_times": ["a search with the learned potential PET-MAD (24 atoms): 135 s on 16 vCPUs (Intel Xeon).", "a search with the learned potential PET-MAD (24 atoms): 326 s on 32 vCPUs (AMD EPYC).", "PBEsol relaxation in VASP, 4 runs (24 atoms): 171 to 337 s each on 16 vCPUs (AMD EPYC, Intel Xeon).", "PBEsol forces on displaced atoms in VASP, 6 runs (24 atoms): 1,303 to 1,799 s each on 16 vCPUs (AMD EPYC, Intel Xeon).", "r²SCAN+rVV10 relaxation in VASP (24 atoms): 837 s on 16 vCPUs (AMD EPYC).", "PBEsol permittivity and Born charges by perturbation theory in VASP, 2 runs (24 atoms): 727 to 832 s each on 16 vCPUs (AMD EPYC, Intel Xeon).", "r²SCAN+rVV10 forces on displaced atoms in VASP, 6 runs (24 atoms): 515 to 1,893 s each on 16 vCPUs (AMD EPYC, Intel Xeon).", "r²SCAN+rVV10 relaxation under constant forces in VASP, 2 runs (24 atoms): 782 to 884 s each on 16 vCPUs (AMD EPYC).", "r²SCAN+rVV10 levels on a fine mesh in VASP (24 atoms): 1,372 s on 16 vCPUs (AMD EPYC).", "PBEsol relaxation under constant forces in VASP, 2 runs (24 atoms): 182 to 334 s each on 16 vCPUs (AMD EPYC, Intel Xeon).", "PBEsol levels on a fine mesh in VASP, 2 runs (24 atoms): 230 to 455 s each on 16 vCPUs (AMD EPYC, Intel Xeon).", "LDA relaxation in VASP (24 atoms): 336 s on 16 vCPUs (AMD EPYC).", "LDA forces on displaced atoms in VASP, 4 runs (24 atoms): 164 to 980 s each on 16 vCPUs (AMD EPYC, Intel Xeon).", "LDA permittivity and Born charges by perturbation theory in VASP (24 atoms): 1,149 s on 16 vCPUs (AMD EPYC).", "LDA relaxation under constant forces in VASP, 2 runs (24 atoms): 170 to 245 s each on 16 vCPUs (AMD EPYC, Intel Xeon).", "LDA levels on a fine mesh in VASP (24 atoms): 404 s on 16 vCPUs (AMD EPYC).", "HSE06 single point in VASP (24 atoms): 863 s on 32 vCPUs (AMD EPYC).", "dielectric-dependent hybrid single point in VASP (24 atoms): 584 s on 32 vCPUs (AMD EPYC).", "a relaxation with the learned potential PET-MAD (24 atoms): 67 s on 8 vCPUs (AMD EPYC)."]}